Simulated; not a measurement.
{"formula": "Sr2Ir2Zn3Ga", "space_group": "Cm", "property": "orbital make-up of the electronic states", "method": {"name": "r²SCAN, with Löwdin's projections of the states", "program": "our DFT code", "known_error": "In our tests on 61 crystals, our DFT code and VASP agreed within 0.05 eV on a centre and 1 point on a share nine times in ten, but another choice of orbitals often changes a share by 10 to 60% of itself, and typically moves a centre by 0.1 eV, or by 0.3 for an early metal's d and 0.7 for a metal's p."}, "notes": ["Our DFT code projects the states on free atoms' orbitals, made orthogonal by Löwdin's method, and our own script averages over energy, so counts and shares are approximate.", "A shell's centre is the mean energy of the middle 80% of its filled states, over all its element's atoms, and its marks are the means around their 10% and 90% points. Its count includes its share of the bonds, so a formally empty shell has one too.", "In our tests against measurement (in arXiv:1505.05245 and arXiv:2007.11150), r²SCAN put the d states of Zn and Cd 1.6 to 3.2 eV too high.", "Energies are from the Fermi level, and states are counted down to −12 eV, or −17 for Zn 3d, Ga 4s and Ga 4p. A shell may have gaps between its marks, so its centre is a mean and needn't be a level. Weight in a distant band can pull a mark far out, and the centre too.", "Densities of states are of both spins, and are converged to about 5%, except beside narrow peaks and in dips. Those at the Fermi level are averaged over about 0.1 eV, so beside a steep edge they take in its tail.", "The rest of the states lies in shells that aren't named, such as most elements' outer s, or in no orbital, as between the atoms. Most metals' empty p shells aren't projected on, so their neighbours' counts and shares take in part of that weight.", "The empty d shell of Sr is projected on for the shares, and not for the counts.", "The d shell of Sr is wide enough to take in part of the neighbours' states, so its weight at the Fermi level can be too high.", "These states are calculated without spin–orbit coupling, which would split Ir 5d."], "values": {"filled_shells": {"Ir 5d": {"electrons_per_atom": 8.6, "centre_eV": -2.29, "lower_mark_eV": -4.4, "upper_mark_eV": -1.1}, "Zn 3d": {"electrons_per_atom": 10.0, "centre_eV": -7.22, "lower_mark_eV": -7.5, "upper_mark_eV": -6.8}, "Ga 4s": {"electrons_per_atom": 1.5, "centre_eV": -6.53, "lower_mark_eV": -8.6, "upper_mark_eV": -2.1}, "Ga 4p": {"electrons_per_atom": 2.6, "centre_eV": -2.96, "lower_mark_eV": -6.0, "upper_mark_eV": -0.4}}, "states_at_the_fermi_level_per_eV_per_atom": 0.49, "mean_states_per_eV_per_atom_in_ranges_from_the_fermi_level": {"−1.5 to 0 eV": 0.48, "−0.3 to 0 eV": 0.58, "0 to 0.3 eV": 0.41, "0 to 1.5 eV": 0.48}, "shares_at_the_fermi_level_percent": {"Ir 5d": 26, "Sr 4d": 26, "Ga 4p": 16, "Ga 4s": 1, "Zn 3d": 1, "the rest": 30}, "states_at_the_fermi_level_per_eV_per_atom_of_its_element": {"Sr 4d": 0.51, "Ir 5d": 0.51, "Zn 3d": 0.013, "Ga 4s": 0.058, "Ga 4p": 0.63}}, "structure": {"cell": {"a": 11.183, "b": 4.155, "c": 7.326, "beta": 90.46}, "sites": [["Sr", "2a", 0, 0, 0], ["Sr", "2a", 0.1105, 0, 0.5042], ["Ir", "2a", 0.2741, 0, 0.9934], ["Ir", "2a", 0.8326, 0, 0.5073], ["Zn", "2a", 0.376, 0, 0.3127], ["Zn", "2a", 0.3883, 0, 0.6875], ["Zn", "2a", 0.735, 0, 0.1929], ["Ga", "2a", 0.7267, 0, 0.8122]], "relaxed_in": "r²SCAN", "starting_structure": "a calculated one from the Open Quantum Materials Database"}, "ground_state": {"method": "r²SCAN", "program": "our DFT code", "energy_above_hull_meV_per_atom": 44, "magnetic_order": "none"}, "notes_on_the_results": {"notes": ["Within 1.5 eV of the Fermi level the density of states, per eV and atom and averaged over about 0.1 eV, is highest (0.72) at the lower end of that range. Within 1.5 eV of the Fermi level it is lowest (0.27) at −0.85 eV."]}, "run_times": {"this_property": ["Our DFT code, r²SCAN single point with density of states, 2 runs (8 atoms, 405 k-points, 2,601-point k-mesh for the density of states): 71 to 82 s each on 16 vCPUs (AMD EPYC).", "Of these, the runs added for the analysis of the shells (methods run: r²SCAN) used 19 vCPU-minutes.", "Of these, the runs added for the analysis of the Fermi level (methods run: r²SCAN) used 22 vCPU-minutes.", "A calculation may also rest on runs that weren't added for it."]}}